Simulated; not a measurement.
{"fragment": "BBB", "formula": "B3", "face": "Al₃Sc(111)", "about": "Part of a survey of atoms and small clusters of C, B, Si and P, some with N or O, which a precursor or co-reactant might leave in the thermal atomic layer deposition of Al3Sc on itself. The slab was cut from the crystal at rev-vdW-DF2's lattice (a = 4.094 Å), and is 7.3 Å thick, with its lowest 50% of atoms held and Al and Sc outermost. In rev-vdW-DF2 it had the lowest surface energy of 9 endings of 5 low-index faces that aren't polar, each in its smallest cell, at chemical potentials midway between those of the film's equilibria with its two neighbouring solids. In rev-vdW-DF2's tests of this slab with Cl, CO and an adatom, a finer k-mesh than the energies' moved an energy of adsorption by up to 0.03 eV (2.3%), a wider cell (where the site was the same) by 0.04 eV (2.8%), and more held layers by 0.11 eV (7.6%), where the percentages are of those energies' mean size.", "method": "Plane-wave PAW DFT. rev-vdW-DF2 made the structures and vibrations, from starts that learned potentials proposed, and r²SCAN+rVV10, optB88-vdW and RPBE are single points on those structures. optB88-vdW is close kin to rev-vdW-DF2, so their agreement shows little, and RPBE has no dispersion, so it binds large fragments too weakly. A star marks what is adsorbed. Each fragment is alone in its cell on a clean face, where a film that grows is crowded and rough. Energies are electronic, with no zero-point energy unless they say so. The slab is Al48Sc16, with its lowest 32 atoms held, in a cell of 1.16 nm² by 22.5 Å, with a dipole correction. Its k-mesh is 2×2 shifted for structures and 3×3 shifted for energies, which are extrapolated from a Gaussian smearing of 0.2 eV. Each energy had a search for lower electronic states. rev-vdW-DF2's also tested for a magnet, and the other methods have spin only where it found one. Free molecules and solids were relaxed in rev-vdW-DF2 too, in cells and meshes of their own, and each method has one cutoff for them and the slab. Atoms count as bonded within 1.22 times the sum of their covalent radii plus 0.1 Å, and hollows of different stacking aren't told apart. Wavenumbers are with the slab held still, so by the reduced mass the stretch of a bond to one of its atoms is too low, by up to about half where that atom is much the lighter.", "search": "The learned potential PET-MAD relaxed 112 starts, which were made by docking it at random sites. It then tried 64 changes to the lowest. Another learned potential relaxed 144 more starts. DFT relaxed 2 of the proposed structures.", "known_errors": ["Against 9 binding energies of H, O and small molecules on Ru, Rh and Ir, derived from measurements, the mean absolute error was 0.33 eV (29% of the mean size) in rev-vdW-DF2, 0.49 (43%) in r²SCAN+rVV10, 0.33 (29%) in optB88-vdW and 0.29 (25%) in RPBE. In rev-vdW-DF2, all of them were too strong. RPBE's error is mostly that of NH₃ and two alkanes, which it binds too weakly or not at all. In rev-vdW-DF2, 7 differences between them of over 0.2 eV (0.61 on average) were 25% off, and 100% had the right sign. So rev-vdW-DF2 missed our pass mark (0.2 eV and 25%, with differences under 50% off and 85% right in sign). Trends between faces are barely tested. No measured case had a halogen, a precursor or a large ligand, or was on Mo or a compound.", "No measured case had B, Si, P, a bare cluster or a C–C scission, and the error in an energy of formation grows with each atom.", "A random 75 early fragments were searched again, about three times as hard and from another seed. In rev-vdW-DF2 that found a state over 0.1 eV lower (3% of a mean formation energy) in 6 of them, by at most 0.8 eV. The larger ones among them had had about 50 to 65 starts on PET-MAD, where later ones have 112."], "first_starts_that_became_something_else_on_PET-MAD": {"cyclo[BBB]*": 12}, "formation_energy_eV": {"reaction": "3 BH3(g) → BBB* + 4.5 H2(g)", "rev-vdW-DF2": -1.04, "r²SCAN+rVV10": -1.04, "optB88-vdW": -0.84, "RPBE": -0.4, "range": "0.64 eV, 77% of their mean size (0.20 eV without RPBE)", "signs": "agree"}, "formation_energy_per_atom_eV": {"rev-vdW-DF2": -0.35, "r²SCAN+rVV10": -0.35, "optB88-vdW": -0.28, "RPBE": -0.13}, "in_rev-vdW-DF2": {"bonded": "B to 2 Al and 1 Sc (×2); B to 3 Al and 1 Sc", "bonds_to_the_slab_Å": {"B1–Al(s)": [2.1, 2.2], "B1–Sc(s)": [2.32], "B2–Al(s)": [2.13, 2.33], "B2–Sc(s)": [2.59], "B3–Al(s)": [2.05, 2.15, 2.23], "B3–Sc(s)": [2.91]}, "own_bonds_Å": {"B1–B2": 1.57, "B2–B3": 1.63}, "bader_charge_e": -3.75, "bader_charges_e": {"B1": -1.3, "B2": -0.72, "B3": -1.72}, "work_function_eV": {"clean": 4.43, "with_it": 4.68}, "d_band_centre_of_the_bonded_atoms_when_clean_eV": 1.94, "largest_move_of_a_slab_atom_Å": 0.46, "wavenumbers_cm-1": "240 282 338 380 416 435 526 874 1103", "poses_and_their_eV_above_it_on_the_structures_mesh": [["B to 2 Al and 1 Sc (×2); B to 3 Al and 1 Sc", 0.0], ["B to 2 Al and 1 Sc (×2); B to 3 Al", 0.32]], "structure_Å": "B1 0.00 0.00 1.33; B2 1.10 -1.12 1.23; B3 1.39 -2.57 0.53; Sc(s) 1.41 1.00 -0.22; Al(s) -1.54 1.02 0.31; Al(s) -0.35 -1.44 -0.30; Al(s) 3.08 -1.35 0.02; Sc(s) 1.45 -2.44 -2.37; Al(s) 1.42 -4.54 -0.05"}, "run_times": ["a search for a fragment's poses with the learned potential PET-MAD (67 atoms): 244 s on 16 vCPUs (AMD EPYC).", "relaxations with a learned potential, and not DFT (67 atoms): 12 s on one shared H100.", "rev-vdW-DF2 relaxation of a slab, 3 runs (64 to 67 atoms): 17 to 61 s each on 16 vCPUs (AMD EPYC).", "rev-vdW-DF2 single point on a slab, with a search for lower electronic states, 3 runs (64 to 67 atoms): 12 to 476 s each on 16 vCPUs (AMD EPYC, Intel Xeon).", "r²SCAN+rVV10 single point on a slab, with a search for lower electronic states, 2 runs (64 to 67 atoms): 69 to 80 s each on 16 vCPUs (AMD EPYC).", "optB88-vdW single point on a slab, with a search for lower electronic states, 2 runs (64 to 67 atoms): 28 to 29 s each on 16 vCPUs (AMD EPYC).", "RPBE single point on a slab, with a search for lower electronic states, 2 runs (64 to 67 atoms): 14 to 25 s each on 16 vCPUs (AMD EPYC).", "rev-vdW-DF2 force constants of an adsorbate by finite differences in the DFT code (67 atoms): 177 s on 16 vCPUs (Intel Xeon)."]}